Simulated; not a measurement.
{"formula": "BaCu4P10", "space_group": "R3m", "property": "band gap under pressure", "method": {"name": "r²SCAN, from cells of slightly less and more volume with the shape and atoms relaxed, at 0 K", "program": "dft", "known_error": "In our tests of r²SCAN on nine mostly stiff crystals without moments, the gap's dE/d ln V was on average 1.0 eV from the measured one and its dE/dP 7 meV per GPa, though a soft crystal's error per GPa can be many times that."}, "caution": "The crystal's structure or ground state is in some doubt; see the notes after the results.", "values": {"gap_slope_with_pressure_meV_per_GPa": -22.8, "gap_slope_with_log_volume_eV": 1.88, "least_direct_gap_slope_with_log_volume_eV": 1.88, "hydrostatic_bulk_modulus_GPa": 82.2}, "structure": {"cell": {"a": 7.417, "c": 17.989}, "sites": [["Ba", "3a", 0, 0, 0], ["Cu", "3a", 0, 0, 0.4749], ["Cu", "9b", 0.21, 0.79, 0.9207], ["P", "3a", 0, 0, 0.6017], ["P", "9b", 0.166, 0.834, 0.8022], ["P", "9b", 0.1709, 0.8291, 0.435], ["P", "9b", 0.1727, 0.8273, 0.312]], "relaxed_in": "r²SCAN", "starting_structure": "a guess, made by putting other elements into another crystal's structure, and relaxing or resizing it with learned potentials"}, "ground_state": {"method": "r²SCAN", "program": "dft", "energy_above_hull_meV_per_atom": 15, "band_gap_eV": 0.2, "magnetic_order": "none"}, "notes_on_the_results": {"notes": ["With 1% less and more volume (steps of 0.01 in ln V), and the shape and atoms relaxed, the pressure changes by +0.84 and −0.80 GPa, which is a bulk modulus of 82.2 GPa. Each 1% of volume changes a by 0.38% and c by 0.25%.", "The r²SCAN gap changes by −19 meV when squeezed and by +18 meV when stretched, so dE/d ln V is 1.88 eV and dE/dP is −22.8 meV per GPa.", "The gap stays direct, so the least direct gap has nearly the same slope.", "The remaining notes are on the crystal's structure and ground state.", "In r²SCAN, a gap as narrow as this crystal's is often half the real one, or less."]}, "run_times": {"this_property": ["r²SCAN relaxation in a fixed cell, 5 runs (15 atoms, 5×5×5 k-mesh): from 9 s (1 step) to 16 s (5 steps) on 16 vCPUs (AMD EPYC), summing to 60 s.", "r²SCAN single point with band energies, 3 runs (15 atoms, 108 k-points, bands at 60 k-points): 13 to 18 s each on 16 vCPUs (AMD EPYC), summing to 45 s.", "Together these used 28 vCPU-minutes."]}}